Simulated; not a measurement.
{"title": "Diffusion of Be through β-W, as an interstitial", "series": ["Be in elemental metals, between the sites", "Guests in β-W, between the sites"], "method": "Plane-wave PAW DFT in our DFT code, in a neutral periodic cell of the ideal crystal, of fixed size, at 0 K, with no zero-point energy or spin–orbit coupling. The learned potential PET-OMat-S 1.0 proposed starting structures, and gives none of the values. r²SCAN relaxed them with quicker settings: a 2×2×2 k-mesh, a smearing of 0.2 eV, coarser grids, larger cores for a host's late metals, and plane waves that fade out around 390 eV. r²SCAN's energies are single points at those structures, on a 5×5×5 mesh (interpolated from a coarser one) with that cutoff at 390 eV and a search for lower electronic and magnetic states, and are extrapolated from a smearing of 0.1 eV to none. PBEsol, RPBE and optB86b-vdW gave single points on the coarse mesh, with spin only where r²SCAN has moments and with those structures stretched to each one's own lattice, and take r²SCAN's correction for the mesh.", "search": "The potential found 3 forms and tried 26 paths between them. r²SCAN then made 7 relaxations, screened the saddles that could matter by single points, and made 2 climbing-image elastic bands, from bent starts. No saddle's vibrations were calculated. The search lets the guest push out a host atom that stays near, but adds no other defect to the ideal crystal. This is diffusion through the perfect lattice, while in a real film grain boundaries are often much faster.", "definitions": "The migration barrier is the highest saddle of the lowest path found on which the guest can travel without end, over the defect's lowest form. The highest saddle over the guest's own element is the solution energy plus the barrier. The guest comes from hexagonal close-packed Be. A relaxation volume is by how much the defect would swell a free crystal, and directions are on the conventional cell's three axes.", "known_errors": "Against measurements, the main method's activation energies, by the lower of both routes, were 24% off on average (0.28 eV, and at worst 56% too low, for Ni in Zr) for 5 fast diffusers in Ti and Zr. Differences between guests in one host were off by 0.26 eV, which is 26% of their mean size, and 6 of the 6 over 0.3 eV had the right sign. That misses our mark for the values. The barrier wasn't checked apart from the other terms. In tests, a final mesh 1.6 times as dense moved 9 barriers by 0.01 eV on average (0.4% of their size, and 0.03 eV at most), and 21 vacancies' formation energies by 0.03 eV on average (1.4% of their size, and 0.13 eV at most). Cells of twice the size moved 14 barriers by 0.09 eV on average (3.0% of their size, and 0.39 eV at most), and 12 vacancies' formation energies by 0.07 eV on average (2.3% of their size, and 0.29 eV at most). VASP in our DFT code's place moved 7 barriers by 0.01 eV on average (0.3% of their size, and 0.02 eV at most), and 4 vacancies' formation energies by 0.01 eV on average (0.3% of their size, and 0.02 eV at most). The search can miss a lower path or form. Of 53 routes that a test searched again, twice as hard and with other potentials, 4 ended with a saddle or a resting form over 0.1 eV lower, and 2 with one that much higher, by up to 23% of the barrier. ", "host": {"name": "β-W", "structure": "A15 (the β phase)", "space_group": "Pm-3n (223)", "r²SCAN lattice constants, Å": [5.054, 5.054, 5.054], "r²SCAN bulk modulus, GPa": 314, "supercell": "128 sites, at least 14.29 Å from their images"}, "values": {"migration barrier, eV": {"r²SCAN": 0.32, "PBEsol": 0.33, "RPBE": 0.31, "optB86b-vdW": 0.32}, "solution energy, eV": {"r²SCAN": 3.68, "PBEsol": 3.59, "RPBE": 3.46, "optB86b-vdW": 3.49}, "highest saddle over the guest's own element, eV": {"r²SCAN": 4.0, "PBEsol": 3.92, "RPBE": 3.77, "optB86b-vdW": 3.82}, "highest saddle over the guest on a host's site, eV": {"r²SCAN": 2.97, "PBEsol": 2.95, "RPBE": 2.79, "optB86b-vdW": 2.83}, "directions": "That barrier is for travel in all three dimensions.", "agreement": "r²SCAN, PBEsol, RPBE and optB86b-vdW put the migration barrier from 0.31 to 0.33 eV, a spread of 6% of r²SCAN's value."}, "rates": {"about": "Each is log₁₀ of a rate in s⁻¹, as ν exp(−E/kT) with that functional's energy. ν is 8.3 THz, the frequency in a sine-shaped well of the limiting hop's r²SCAN height, length and mass. That leaves out the entropy and the number of equivalent hops, which can add two or more decades, and an error of 0.1 eV is 0.75 decades at 400 °C.", "one interstitial's passages over the highest saddle": {"100 °C": {"r²SCAN": 8.6, "PBEsol": 8.5, "RPBE": 8.7, "optB86b-vdW": 8.5}, "400 °C": {"r²SCAN": 10.6, "PBEsol": 10.5, "RPBE": 10.6, "optB86b-vdW": 10.5}, "800 °C": {"r²SCAN": 11.4, "PBEsol": 11.4, "RPBE": 11.5, "optB86b-vdW": 11.4}}}, "the lowest form, in r²SCAN": {"form": "The guest lies off the sites, 1.56 Å from the nearest.", "guest's nearest atoms' distances, Å": {"W": [2.02, 2.02, 2.29, 2.29, 2.42, 2.51, 2.51]}, "guest's Bader charge, e": 1.19, "guest's Bader volume, Å³": 2.6, "guest's moment, μB": 0.0, "relaxation volume, Å³": 9.5, "atoms around the guest (x y z from it, Å)": "W -1.00 -1.66 0.59; W 0.59 1.66 -0.99; W 1.73 -1.26 -0.81; W -0.81 1.27 1.72; W 1.71 0.00 1.71; W -0.80 -1.27 -2.01; W -2.01 1.27 -0.80; W -0.83 -1.29 3.06; W 3.06 1.29 -0.83"}, "the highest saddle, in r²SCAN": {"on a hop in which": "the guest moves 1.6 Å", "guest's nearest atoms' distances, Å": {"W": [2.0, 2.16, 2.16, 2.29, 2.32]}, "guest's Bader charge, e": 1.31, "guest's Bader volume, Å³": 2.4, "guest's moment, μB": 0.0, "relaxation volume, Å³": 10.2, "atoms around the guest (x y z from it, Å)": "W -1.81 0.00 -0.86; W 1.55 -1.33 0.70; W 1.55 1.33 0.70; W -1.29 0.00 1.89; W 1.31 0.00 -1.91; W -1.21 -2.47 0.60; W -1.21 2.47 0.60; W 0.02 -2.48 -1.89; W 0.02 2.48 -1.89; W 1.32 0.00 3.16"}, "path": {"about": "Energies here are r²SCAN's with the quicker settings, over form A, which is the lowest with the final ones. These hops can be repeated without end, and each round advances the guest by 2.53 Å along [0 0 1] on average.", "forms": {"A": {"energy, eV": 0.0, "form": "The guest lies off the sites, 1.56 Å from the nearest."}}, "hops": [{"from": "A", "to": "A", "in which": "the guest moves 1.6 Å", "top, eV": 0.33}, {"from": "A", "to": "A", "in which": "the guest moves 1.13 Å", "top, eV": 0.13}]}, "run_times": ["r²SCAN relaxation of the perfect supercell, in our DFT code (128 atoms): 149 s on 16 vCPUs (AMD EPYC).", "r²SCAN single points at the full cutoff, on the fine mesh with a search for lower electronic states, and on the coarse mesh, in our DFT code (128 atoms): 1,585 s on 16 vCPUs (AMD EPYC).", "single points in PBEsol, RPBE, optB86b-vdW, in our DFT code (128 atoms): 244 s on 8 vCPUs (AMD EPYC).", "relaxations of a reference crystal or molecule in each functional, in our DFT code, 6 runs (1 to 8 atoms): 4 to 27 s each on 8 vCPUs (AMD EPYC, Intel Xeon).", "a search for forms and paths with the learned potential PET-OMat-S 1.0, which only proposes structures (129 atoms): 435 s on 8 vCPUs (Intel Xeon).", "a stretch of the search for the lowest path, which is many r²SCAN relaxations and elastic bands, in our DFT code (129 atoms): 92 s on one H100.", "r²SCAN single points at the full cutoff, on the fine mesh with a search for lower electronic states, and on the coarse mesh, in our DFT code, 3 runs (129 atoms): 43 to 48 s each on one H100.", "single points in PBEsol, RPBE, optB86b-vdW, in our DFT code (129 atoms): 24 s on one H100."]}